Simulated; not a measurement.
{"formula": "CaMg3Ag2", "space_group": "P6/mmm", "property": "optical response and colour of a metal", "method": {"name": "r²SCAN", "program": "dft", "known_error": "In our tests on 21 metals, its reflectance near 633 nm missed the measured one by 4 percentage points in the median, but by 19 to 28 in copper, TiN and AuAl₂, and in an earlier test by 38 in VN."}, "notes": ["The spectrum is that of independent particles, without local fields or spin–orbit coupling. The free electrons' damping isn't calculated, but taken as 0.1 eV. The transitions between bands are smeared by 0.1 eV, and their lifetimes, which would smooth peaks and dips, are left out.", "A reflectance is a flat surface's at normal incidence, and the colour is that of its mirror reflection in daylight. They and ε are means over polarisations. The film is free-standing and has that mean ε, and the sunlight is AM1.5G. The sphere is far smaller than the wavelength, and a value for a range is a mean over photon energy.", "r²SCAN puts the filled d bands of Ag too high, so any transitions from them begin too low, in a true metal by some tenths of an eV.", "The lowest plasmon is taken as the first energy at which ε₁ rises through zero with an ε₂ under 2, or under 5 if that zero is sharp. The strongest peak of energy loss can lie far higher. Over 8 eV ε₁ often grazes zero, so the plasmon can be many eV wide, and another zero could have counted. Its energy hasn't been tested against measurement."], "values": {"unscreened_plasma_energy_of_free_electrons_eV": 6.01, "least_unscreened_plasma_energy_over_polarisations_eV": 5.28, "polarisation_of_plasmon_and_onset": "along c", "lowest_plasmon_eV": 8.94, "interband_onset_eV": null, "reflectance_percent": {"450 nm": 71, "550 nm": 76, "633 nm": 76, "650 nm": 77}, "permittivity_at_633_nm": {"ε1": -14, "ε2": 9.2}, "interband_ε2": {"0.5 eV": 96, "0.75 eV": 57, "1 eV": 24, "1.25 eV": 13, "1.5 eV": 9.7, "2 eV": 8.6, "3 eV": 4.5, "5 eV": 2.8}, "plasmonic_quality_−ε1/ε2_at_633_nm": 1.5, "colour_CIELAB": {"L*": 90, "a*": -2, "b*": 4, "C*": 4}, "sunlight_absorbed_by_an_opaque_piece_percent": 20, "daylight_through_a_10_nm_film_percent": 39, "width_of_hyperbolic_range_eV": 0.0, "absorption_of_a_small_sphere_in_water_um2_per_um3": {"400 to 700 nm": 26, "700 to 1350 nm": 2.6}, "mean_interband_ε2_from_800_to_2500_nm": 34}, "structure": {"cell": {"a": 5.931, "c": 4.506}, "sites": [["Ca", "1a", 0, 0, 0], ["Mg", "3g", 0.5, 0, 0.5], ["Ag", "2c", "1/3", "2/3", 0]], "relaxed_in": "r²SCAN", "starting_structure": "a calculated one from the Alexandria database"}, "ground_state": {"method": "r²SCAN", "program": "dft", "energy_above_hull_meV_per_atom": 34, "magnetic_order": "none"}, "notes_on_the_results": {"notes": ["The free electrons' plasma energy is 6.01 eV (5.3 across c and 7.3 along c). The plasmon is given for light polarised along c, where the crystal conducts best. With the transitions between bands, the lowest plasmon lies at 8.94 eV, where that polarisation's ε₁ rises through zero and ε₂, with the free electrons' part, is 0.56.", "For light polarised along c, the ε₂ of the transitions between bands is already over 1 at 0.3 eV, the lowest energy that is looked at, so no onset is given. A clear window, in which it stays under 1 just above the plasmon, is looked for only where the plasmon lies under 5 eV.", "At 633 nm, depending on the polarisation, it reflects 74% across c and 80% along c, a contrast of 6 points.", "The absorption of a small sphere of it in water has no strong, clear peak between 0.5 and 5 eV, but rises to 141 μm² per μm³ by 5 eV. The sphere's plasmon needs ε₁ near −3.5 and a small ε₂."]}, "run_times": {"this_property": ["r²SCAN single point with independent-particle optics (6 atoms, 640 k-points, 85 bands, k·p interpolation between the k-points): 64 s on 4 vCPUs (Intel Xeon)."]}}